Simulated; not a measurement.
{"formula": "Sr3CaPd8", "space_group": "R3m", "property": "plasma frequency and Fermi velocity", "method": {"name": "r²SCAN", "program": "The DFT code and BoltzTraP2 26.3.1", "known_error": "In our tests on 28 metals, its plasma frequencies missed the measured ones by 13% in the median and were mostly too high, most of all in the magnets Fe and FeSn, at 1.7 and 2.6 times the measured."}, "notes": ["BoltzTraP2 interpolated the bands from 1794 irreducible k-points. The sums over the Fermi surface are at 300 K, without spin–orbit coupling. The plasma frequency is Drude's, unscreened. All electrons are taken to have one mean free path λ, which isn't calculated. Correlations that make electrons heavier are left out."], "structure": {"cell": {"a": 5.525, "c": 27.055}, "sites": [["Sr", "3a", 0, 0, 0], ["Sr", "3a", 0, 0, 0.1256], ["Sr", "3a", 0, 0, 0.5019], ["Ca", "3a", 0, 0, 0.6264], ["Pd", "3a", 0, 0, 0.3131], ["Pd", "3a", 0, 0, 0.8134], ["Pd", "9b", 0.1664, 0.8336, 0.8977], ["Pd", "9b", 0.1673, 0.8327, 0.3957]], "relaxed_in": "r²SCAN", "starting_structure": "a calculated one from the Alexandria database"}, "values": {"plasma_frequency_eV": 2.88, "rms_fermi_velocity_1e5_m_per_s": 4.21, "resistivity_times_mean_free_path_1e-16_ohm_m2": 29.2, "lowest_plasma_frequency_eV": 2.85, "highest_plasma_frequency_eV": 2.9, "resistivity_times_mean_free_path_along_best_axis_1e-16_ohm_m2": 28.6, "resistivity_times_mean_free_path_along_worst_axis_1e-16_ohm_m2": 30.4}, "ground_state": {"method": "r²SCAN", "program": "dft", "energy_above_hull_meV_per_atom": 5, "magnetic_order": "none"}, "notes_on_the_results": {"notes": ["The plasma frequency is 2.90 eV in the ab plane and 2.85 along c, with a root mean square of 2.88. On their own k-mesh, these sums have 0.36 states per eV and atom at the Fermi level.", "The resistivity times λ is 28.6 × 10⁻¹⁶ Ω m² in the ab plane and 30.4 along c, with a harmonic mean of 29.2."]}, "run_times": {"this_property": ["r²SCAN single point with band energies (12 atoms, 196 k-points, bands at 42 k-points): 36 s on 4 vCPUs (AMD EPYC).", "r²SCAN single point with band energies, 10 runs (12 atoms, 196 k-points): from 19 s (bands at 98 k-points) to 56 s (bands at 598 k-points) on 16 vCPUs (AMD EPYC), summing to 7.0 min.", "BoltzTraP2, band interpolation and Boltzmann transport, 5 runs (12 atoms): from 4 s (7 bands, 42 irreducible k-points) to 28 s (8 bands, 1,794 irreducible k-points) on 4 vCPUs (AMD EPYC), summing to 51 s.", "Together these used 2.0 vCPU-hours."]}}